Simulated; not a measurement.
{"molecule": "In(NH2)(NHtBu)2", "what": "The cross section and rate for the ionisation of amidobis(tert-butylamido)indium by electrons, with its polarisability, in the gas", "formula": "C8H22InN3", "ligands": {"NH2": "amido", "NHtBu": "tert-butylamido"}, "about": "Each species is calculated as one molecule in vacuum, in its lowest form found. Molecules are chosen to fill series, and some have never been made.", "series": ["The ions of M(NH2)(NHtBu)2, in the gas", "The ions of In(NH2)X2, in the gas"], "method": {"structure": "The lowest form found of the neutral, a singlet, from starts that the learned potential OrbMol-v2 proposed. It was relaxed in ωB97X-D3(BJ), in PySCF.", "cross_section": "The binary-encounter-Bethe (BEB) model of Kim and Rudd (Phys. Rev. A 50, 3954), a formula with no fitted constant, on the binding and kinetic energies of Hartree–Fock orbitals from PySCF 2.15.1. Those are in def2-TZVP. The level with the largest share (89%) of the orbital that ωB97X-D3(BJ)'s ion lacks is moved to ωB97M-V's vertical ionisation energy, as is any that lies above that, and the others keep Hartree–Fock's energies, which are often too deep. The rates depend strongly on those levels, so they're rougher than the peak. It's the total over all the ions that a collision gives, but leaves out excitation followed by autoionisation. Orbitals of like energies are listed together. Atoms beyond Ne have that basis uncontracted, and SBKJC core potentials, after Huo and Kim (Chem. Phys. Lett. 319, 576). Ionisation from those cores is left out.", "on_G₀W₀'s_levels": "The same sum, on ωB97X-D3(BJ)'s orbitals in that basis, with their binding energies from PySCF's G₀W₀ (density-fitted, by analytic continuation), and with no level moved. Each estimates a band of the photoelectron spectrum, without spin–orbit coupling, though beyond about 20 eV a real band often breaks up into satellites. Levels that DFT puts deeper than 40 eV only keep DFT's energies, and are marked so. A level's make-up is Löwdin's, in the free atoms' orbitals.", "dipole_and_polarisability": "ωB97M-V without its VV10 term, in PySCF, with all electrons in x2c-TZVPPall and diffuse functions. The polarisability is the electronic part alone, from the dipole in small static fields."}, "checks_against_measurements": ["On 13 measured peak cross sections of main-group molecules (etchants, CO2 and halides of Si, Ga, Ge and Sn), BEB on Hartree–Fock's levels is off by a mean of 1.54 Å² (20.6%), and it misses the limits that were set beforehand (20% in values, 50% in their differences, and 85% of those with the right sign). Its mean signed error is -9.8%, and its largest is 3.71 Å². Its differences between related molecules are 38% off, and 10 of the 11 that are clearly not zero have the right sign. On those 13, BEB on G₀W₀'s levels is off by 22.7%, and misses the limits too. On 7 more (alcohols, oxides of nitrogen and C2H2), which are too few to judge, the two are off by 12.5% and 20.6%, or 16.1% and 19.5% with a rough value for SiMe4.", "The rates, and the cross sections away from the peak, aren't checked.", "On 240 measured photoelectron bands up to 20 eV, of 50 small closed-shell molecules with no metal (matched in order), G₀W₀ is off by a mean of 0.24 eV (1.6%) and at most 1.0 eV, which passes the limit of 3% that was set beforehand. On 58 measured first bands of closed shells, many with heavy atoms, G₀W₀ is off by a mean of 0.15 eV (1.3%) and at most 0.5 eV, which passes the limit of 3% that was set beforehand. Radicals' aren't checked.", "On 16 measured polarisabilities (of hydrides, halides, three metallocenes and OsO4), ωB97M-V is off by a mean of 0.31 Å³ (3.6%), which passes the limit of 6% that was set beforehand, as do its trends. It had no case like this one, so this counts as unchecked."], "vertical_ionisation_energy_eV": {"ωB97M-V": 7.89, "PBE0-D3(BJ)": 7.47, "r²SCAN-D4": 7.21, "B2GP-PLYP-D3(BJ)": 7.85}, "Hartree–Fock_orbitals_[binding_eV,kinetic_eV,electrons]": [[9.2, 44.7, 2, "moved to the ionisation energy"], [9.6, 43.1, 2], [10.4, 39.1, 2], [11.6, 43.4, 2], [12.0, 40.5, 2], [12.8, 33.6, 2], [12.9, 35.8, 6], [13.8, 28.6, 2], [13.9, 32.7, 6], [14.3, 30.9, 2], [14.6, 26.9, 4], [15.0, 28.3, 2], [15.3, 28.3, 2], [16.4, 28.0, 8], [16.8, 32.9, 2], [17.2, 29.6, 4], [20.1, 37.6, 4], [25.2, 35.3, 8], [26.5, 83.0, 4], [27.1, 106.8, 2], [27.4, 122.1, 4], [28.2, 75.9, 4], [29.9, 59.1, 2], [31.7, 44.7, 4], [96.8, 89.6, 6], [144.0, 59.7, 2], [305.3, 435.9, 16], [422.1, 601.9, 6]], "BEB_cross_section_Å²": {"8 eV": 0.0186, "10 eV": 0.443, "12 eV": 1.24, "15 eV": 3.72, "20 eV": 10.4, "30 eV": 20.5, "50 eV": 29.6, "70 eV": 31.8, "100 eV": 31.3, "200 eV": 25.3, "500 eV": 15.1, "1000 eV": 9.2}, "its_peak": {"eV": 78, "Å²": 31.9}, "BEB_rate_coefficient_for_Maxwellian_electrons_m³_per_s": {"kT = 2 eV": {"value": 7.9e-16, "with_the_methods'_highest_and_lowest_ionisation_energies": [7.9e-16, 1e-15]}, "kT = 3 eV": {"value": 5.9e-15, "with_the_methods'_highest_and_lowest_ionisation_energies": [5.9e-15, 6.7e-15]}, "kT = 5 eV": {"value": 3.8e-14, "with_the_methods'_highest_and_lowest_ionisation_energies": [3.8e-14, 4.1e-14]}, "kT = 10 eV": {"value": 2.1e-13, "with_the_methods'_highest_and_lowest_ionisation_energies": [2.1e-13, 2.1e-13]}}, "on_G₀W₀'s_levels": {"G₀W₀_levels_[binding_eV,kinetic_eV,electrons,make-up]": [[8.1, 46.4, 2, "83% N 2p"], [8.5, 44.6, 2, "82% N 2p"], [9.4, 39.1, 2, "81% N 2p"], [10.7, 45.2, 2, "42% N 2p, 35% C 2p"], [11.1, 42.6, 2, "39% C 2p, 36% N 2p"], [11.9, 35.7, 6, "60% C 2p, 25% H 1s"], [12.1, 36.4, 2, "51% C 2p, 23% H 1s"], [13.0, 29.2, 2, "56% C 2p, 42% H 1s"], [13.0, 33.5, 6, "47% C 2p, 35% H 1s"], [13.4, 31.7, 2, "42% C 2p, 29% H 1s"], [13.8, 28.1, 6, "57% C 2p, 34% H 1s"], [14.3, 28.9, 2, "45% C 2p, 26% H 1s"], [15.1, 28.6, 6, "59% C 2p, 26% H 1s"], [15.4, 30.7, 2, "41% C 2p, 26% N 2p"], [15.5, 32.5, 2, "39% N 2p, 28% C 2p"], [15.9, 30.3, 4, "45% C 2p, 24% N 2p"], [18.1, 38.7, 4, "27% H 1s, 26% C 2p"], [22.2, 37.4, 8, "46% C 2s, 32% H 1s"], [23.0, 88.6, 4, "56% In 4d"], [23.5, 106.2, 2, "79% In 4d"], [23.8, 120.4, 4, "99% In 4d"], [24.3, 67.3, 4, "36% In 4d, 24% C 2s"], [25.8, 58.1, 2, "54% N 2s, 24% H 1s"], [26.9, 44.7, 4, "34% C 2s, 32% N 2s"], [84.6, 89.8, 6, "100% In 4p", "DFT's"], [127.7, 60.4, 2, "99% In 4s", "DFT's"], [279.4, 435.5, 16, "99% C 1s", "DFT's"], [391.1, 601.4, 6, "100% N 1s", "DFT's"]], "BEB_cross_section_Å²": {"10 eV": 0.669, "12 eV": 1.82, "15 eV": 5.45, "20 eV": 13.4, "30 eV": 24.9, "50 eV": 34.4, "70 eV": 36.4, "100 eV": 35.5, "200 eV": 28.3, "500 eV": 16.8, "1000 eV": 10.2}, "its_peak": {"eV": 74, "Å²": 36.5}, "BEB_rate_coefficient_for_Maxwellian_electrons_m³_per_s": {"kT = 2 eV": 1.1e-15, "kT = 3 eV": 8.1e-15, "kT = 5 eV": 5e-14, "kT = 10 eV": 2.5e-13}, "agreement": "Its first level, at 8.05 eV, is 2% above ωB97M-V's vertical ionisation energy. Its peak is 14% above that on Hartree–Fock's levels, and its rate at kT = 3 eV is 37% above theirs."}, "in_ωB97M-V": {"dipole_moment_D": 0.7, "mean_polarisability_Å³": 24.3}, "atoms_in_ωB97X-D3(BJ)_Å": "In 0.000 0.000 0.000; N 1.782 -0.216 -0.942; H 1.758 -0.643 -1.858; H 2.545 -0.619 -0.417; C 0.896 2.288 2.935; C 0.838 0.751 2.904; C 2.192 0.201 2.447; C 0.515 0.220 4.310; N -0.201 0.282 1.983; H 1.662 2.655 3.638; H 1.131 2.682 1.932; H -0.077 2.704 3.244; H 2.150 -0.896 2.353; H 2.983 0.455 3.170; H 2.483 0.632 1.475; H -0.474 0.579 4.639; H 0.494 -0.880 4.306; H 1.260 0.558 5.049; H -1.116 0.592 2.277; C -3.690 0.963 -1.927; C -2.995 -0.064 -1.018; C -3.239 0.305 0.447; C -3.571 -1.464 -1.293; N -1.556 -0.044 -1.275; H -3.497 0.730 -2.987; H -4.782 0.968 -1.774; H -3.300 1.974 -1.726; H -4.316 0.338 0.672; H -2.781 -0.441 1.118; H -2.813 1.296 0.672; H -4.659 -1.500 -1.118; H -3.386 -1.757 -2.339; H -3.088 -2.210 -0.641; H -1.344 -0.288 -2.232", "run_times": ["ωB97X-D3(BJ) relaxations of a neutral species, with its vibrations, and its single points in four functionals and with spin–orbit coupling, and its ions at that structure, its Hartree–Fock orbitals and its dipole in small fields, in PySCF (34 atoms): 2,467 s on 16 vCPUs (AMD EPYC).", "ωB97X-D3(BJ) single points of a neutral and its cation, with the neutral's Hartree–Fock orbitals and G0W0 levels, in PySCF (34 atoms): 348 s on 16 vCPUs (AMD EPYC)."]}